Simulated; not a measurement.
{"molecule": "AlH2(OH)", "what": "The cross section and rate for the ionisation of dihydrido(hydroxo)aluminium by electrons, with its polarisability, in the gas", "formula": "H3AlO", "ligands": {"OH": "hydroxo"}, "about": "Each species is calculated as one molecule in vacuum, in its lowest form found. Molecules are chosen to fill series, and some have never been made.", "series": ["The ions of MH2(OH), in the gas", "The ions of Al(OH)X2, in the gas", "The ions of AlH2X, in the gas", "The ions of AlHₙ(OH), in the gas", "The ions of AlH₃₋ₙ(OH)ₙ, in the gas"], "method": {"structure": "The lowest form found of the neutral, a singlet, from starts that the learned potential OrbMol-v2 proposed. It was relaxed in ωB97X-D3(BJ), in PySCF.", "cross_section": "The binary-encounter-Bethe (BEB) model of Kim and Rudd (Phys. Rev. A 50, 3954), a formula with no fitted constant, on the binding and kinetic energies of Hartree–Fock orbitals from PySCF 2.15.1. Those are in def2-TZVP. The level with the largest share (94%) of the orbital that ωB97X-D3(BJ)'s ion lacks is moved to ωB97M-V's vertical ionisation energy, as is any that lies above that, and the others keep Hartree–Fock's energies, which are often too deep. The rates depend strongly on those levels, so they're rougher than the peak. It's the total over all the ions that a collision gives, but leaves out excitation followed by autoionisation. Orbitals of like energies are listed together. Atoms beyond Ne have that basis uncontracted, and SBKJC core potentials, after Huo and Kim (Chem. Phys. Lett. 319, 576). Ionisation from those cores is left out.", "on_G₀W₀'s_levels": "The same sum, on ωB97X-D3(BJ)'s orbitals in that basis, with their binding energies from PySCF's G₀W₀ (density-fitted, by analytic continuation), and with no level moved. Each estimates a band of the photoelectron spectrum, without spin–orbit coupling, though beyond about 20 eV a real band often breaks up into satellites. Levels that DFT puts deeper than 40 eV only keep DFT's energies, and are marked so. A level's make-up is Löwdin's, in the free atoms' orbitals.", "dipole_and_polarisability": "ωB97M-V without its VV10 term, in PySCF, with all electrons in x2c-TZVPPall and diffuse functions. The polarisability is the electronic part alone, from the dipole in small static fields."}, "checks_against_measurements": ["On 13 measured peak cross sections of main-group molecules (etchants, CO2 and halides of Si, Ga, Ge and Sn), BEB on Hartree–Fock's levels is off by a mean of 1.54 Å² (20.6%), and it misses the limits that were set beforehand (20% in values, 50% in their differences, and 85% of those with the right sign). Its mean signed error is -9.8%, and its largest is 3.71 Å². Its differences between related molecules are 38% off, and 10 of the 11 that are clearly not zero have the right sign. On those 13, BEB on G₀W₀'s levels is off by 22.7%, and misses the limits too. On 7 more (alcohols, oxides of nitrogen and C2H2), which are too few to judge, the two are off by 12.5% and 20.6%, or 16.1% and 19.5% with a rough value for SiMe4.", "The rates, and the cross sections away from the peak, aren't checked.", "On 240 measured photoelectron bands up to 20 eV, of 50 small closed-shell molecules with no metal (matched in order), G₀W₀ is off by a mean of 0.24 eV (1.6%) and at most 1.0 eV, which passes the limit of 3% that was set beforehand. On 58 measured first bands of closed shells, many with heavy atoms, G₀W₀ is off by a mean of 0.15 eV (1.3%) and at most 0.5 eV, which passes the limit of 3% that was set beforehand. Radicals' aren't checked.", "On 16 measured polarisabilities (of hydrides, halides, three metallocenes and OsO4), ωB97M-V is off by a mean of 0.31 Å³ (3.6%), which passes the limit of 6% that was set beforehand, as do its trends. It had no case like this one, so this counts as unchecked."], "vertical_ionisation_energy_eV": {"ωB97M-V": 11.12, "PBE0-D3(BJ)": 10.87, "r²SCAN-D4": 10.67, "B2GP-PLYP-D3(BJ)": 11.1, "CCSD(T)": 11.27}, "Hartree–Fock_orbitals_[binding_eV,kinetic_eV,electrons]": [[11.7, 16.1, 2, "moved to the ionisation energy"], [13.5, 31.1, 2], [13.6, 55.3, 2], [15.0, 37.0, 2], [18.6, 46.7, 2], [35.5, 72.1, 2], [558.8, 794.4, 2]], "BEB_cross_section_Å²": {"12 eV": 0.126, "15 eV": 0.713, "20 eV": 2.04, "30 eV": 3.82, "50 eV": 5.13, "70 eV": 5.38, "100 eV": 5.19, "200 eV": 4.09, "500 eV": 2.39, "1000 eV": 1.45}, "its_peak": {"eV": 72, "Å²": 5.38}, "BEB_rate_coefficient_for_Maxwellian_electrons_m³_per_s": {"kT = 2 eV": {"value": 1e-16, "with_the_methods'_highest_and_lowest_ionisation_energies": [9.4e-17, 1.3e-16]}, "kT = 3 eV": {"value": 9.7e-16, "with_the_methods'_highest_and_lowest_ionisation_energies": [9.3e-16, 1.1e-15]}, "kT = 5 eV": {"value": 7e-15, "with_the_methods'_highest_and_lowest_ionisation_energies": [6.8e-15, 7.7e-15]}, "kT = 10 eV": {"value": 3.8e-14, "with_the_methods'_highest_and_lowest_ionisation_energies": [3.7e-14, 4e-14]}}, "on_G₀W₀'s_levels": {"G₀W₀_levels_[binding_eV,kinetic_eV,electrons,make-up]": [[11.4, 20.9, 2, "63% H 1s, 20% Al 3p"], [12.4, 55.6, 2, "93% O 2p"], [12.7, 41.3, 2, "60% O 2p, 23% H 1s"], [14.2, 25.0, 2, "39% H 1s, 25% O 2p"], [17.6, 46.2, 2, "69% O 2p"], [30.8, 72.6, 2, "74% O 2s"], [522.5, 793.9, 2, "100% O 1s", "DFT's"]], "BEB_cross_section_Å²": {"12 eV": 0.0701, "15 eV": 0.783, "20 eV": 2.2, "30 eV": 4.05, "50 eV": 5.45, "70 eV": 5.71, "100 eV": 5.52, "200 eV": 4.35, "500 eV": 2.54, "1000 eV": 1.54}, "its_peak": {"eV": 72, "Å²": 5.71}, "BEB_rate_coefficient_for_Maxwellian_electrons_m³_per_s": {"kT = 2 eV": 1e-16, "kT = 3 eV": 1e-15, "kT = 5 eV": 7.4e-15, "kT = 10 eV": 4e-14}, "agreement": "Its first level, at 11.41 eV, is 3% above ωB97M-V's vertical ionisation energy. Its peak is 6% above that on Hartree–Fock's levels, and its rate at kT = 3 eV is 4% above theirs."}, "in_ωB97M-V": {"dipole_moment_D": 1.21, "mean_polarisability_Å³": 4.9}, "atoms_in_ωB97X-D3(BJ)_Å": "Al 0.000 0.000 0.000; H 0.227 0.391 -1.508; H 0.160 1.005 1.211; O -0.443 -1.613 0.298; H -0.605 -1.969 1.171", "run_times": ["ωB97X-D3(BJ) relaxations of a neutral species, with its vibrations, and its single points in four functionals and with spin–orbit coupling, and its ions at that structure, its Hartree–Fock orbitals and its dipole in small fields, in PySCF (5 atoms): 67 s on 4 vCPUs (AMD EPYC).", "ωB97X-D3(BJ) single points of a neutral and its cation, with the neutral's Hartree–Fock orbitals and G0W0 levels, in PySCF (5 atoms): 16 s on 4 vCPUs (Intel Xeon)."]}